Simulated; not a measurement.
{"formula": "BiSI", "space_group": "Pnma", "property": "an insulator's quasiparticle gap, as photoemission measures it", "method": {"name": "G₀W₀, starting from the crystal as relaxed in r²SCAN+rVV10", "program": "dft", "settings": {"start": "HSE06"}, "as_run": ["G₀W₀ from HSE06, by the DFT code, on the structure that r²SCAN+rVV10 relaxed in the DFT code, with the screening's full dependence on frequency and without spin–orbit coupling or phonons."], "by_quantity": ["band gap, least direct gap: G₀W₀ from HSE06"], "in_general": "One step of many-body perturbation theory corrects a starting functional's band edges for screened exchange and correlation. Excitons, phonons and spin–orbit coupling, which usually lower absorption edges, are left out. Started from r²SCAN it averaged 0.1 eV above 24 simple solids' measured gaps, and started from HSE06 0.3, scattering by 0.2. From r²SCAN, shallow filled d levels left gaps too narrow, by 1.4 eV in CuCl and 0.5 in ZnO, probably partly because our basis is incomplete. The DFT code calculates the quasiparticle levels. Our own scripts extrapolate them in plane waves and k-points, interpolate the corrections onto the crystal's denser bands, and for heavy atoms may estimate spin–orbit coupling from its effect in r²SCAN."}, "notes": ["G₀W₀ from HSE06, by the DFT code, on the structure that r²SCAN+rVV10 relaxed in the DFT code, with the screening's full dependence on frequency and without spin–orbit coupling or phonons."], "caution": "Some of these results are doubtful; see the notes after them.", "values": {"band_gap_by_G₀W₀_from_HSE06_in_eV": 2.8, "least_direct_gap_by_G₀W₀_from_HSE06_in_eV": 2.82, "excess_of_the_least_direct_gap_over_the_band_gap_by_G₀W₀_from_HSE06_in_eV": 0.01}, "structure": {"cell": {"a": 8.578, "b": 4.174, "c": 10.357}, "sites": [["Bi", "4c", 0.1298, 0.25, 0.1232], ["S", "4c", 0.3409, 0.25, 0.4521], ["I", "4c", 0.5094, 0.25, 0.8287]], "relaxed_in": "r²SCAN+rVV10", "starting_structure": "a measured one from the Crystallography Open Database"}, "notes_on_the_results": {"notes": ["Band gap by G₀W₀: 2.80 eV, indirect, from a point near k = (0, 0, 0.41) to a point near k = (0.25, 0, 0.42). At their nearest, the two edges' k-points lie 0.18 Å⁻¹ apart. The least direct gap is 2.82 eV, at a point near k = (0.21, 0, 0.4). Other k-points, in another valley or along a flat band, lie so near an edge in energy that whether the gap is direct is too close to tell. Taken at face value, the valence band is about as high at a point near k = (0, 0.2, 0) as at a point near k = (0, 0, 0.41). Here k is in the reciprocal axes of the conventional cell.", "In HSE06, G₀W₀'s two edge states lie 2.49 eV apart. With bare exact exchange in place of HSE06's exchange and correlation they would lie 7.7 eV apart, so screening takes back 4.8 eV. The quasiparticles' weights Z are 0.77 at the top and 0.80 at the bottom.", "Convergence: 20 k-points, with the screening and the empty bands cut off at 100 eV, give an unconverged 2.72 eV. Extrapolating the mesh, from 8 and 20 points, changes that by −0.01 eV. Extrapolating the basis, by runs with harder PAW files and cutoffs of up to 260 eV on a coarser mesh, from r²SCAN, and by a remainder that is fitted to higher cutoffs in small cells, changes it by +0.09 eV. An edge lies between the mesh's points, where the correction is interpolated. The numerical error is about ±0.07 eV, mostly from the basis.", "Spin–orbit coupling narrows r²SCAN's gap by 0.76 eV."], "on_the_method": {"caveats": ["An edge lies between the mesh's points, where the correction is interpolated. The numerical error is about ±0.07 eV, mostly from the basis."], "uncertainty_of_the_calculation": {"band gap": "0.07 eV"}}}, "run_times": {"this_calculation": ["G₀W₀@HSE06 quasiparticle energies with their ground state (12 atoms, 8 k-points, 918 bands, 100 eV screening cutoff): 93 s on 4 vCPUs (AMD EPYC).", "G₀W₀@HSE06 quasiparticle energies with their ground state (12 atoms, 20 k-points, 918 bands, 100 eV screening cutoff): 50 s on 16 vCPUs (AMD EPYC).", "G₀W₀@r²SCAN quasiparticle energies with their ground state, 3 runs (12 atoms, 2 k-points): from 12 s (918 bands, 100 eV screening cutoff) to 95 s (1,877 bands, 165 eV screening cutoff) on 4 vCPUs, summing to 2.5 min.", "G₀W₀@r²SCAN quasiparticle energies with their ground state (12 atoms, 2 k-points, 3,622 bands, 260 eV screening cutoff): 67 s on 16 vCPUs (AMD EPYC).", "r²SCAN+rVV10 single point with band energies (12 atoms, 36 k-points, bands at 9 k-points): 22 s on 4 vCPUs (Intel Xeon).", "r²SCAN single point, 2 runs (12 atoms): 9 s (36 k-points) and 15 s (120 k-points) on 4 vCPUs (AMD EPYC).", "r²SCAN single point with band energies, 2 runs (12 atoms, 36 k-points): 9 s (bands at 67 k-points) and 10 s (bands at 49 k-points) on 16 vCPUs (AMD EPYC).", "r²SCAN single point with band energies, 3 runs (12 atoms, 36 k-points): from 10 s (bands at 5 k-points) to 12 s (bands at 20 k-points) on 4 vCPUs, summing to 34 s.", "r²SCAN+SOC single point with band energies (12 atoms, 36 k-points, with a search for the band edges over many further k-points): 13 s on 16 vCPUs (AMD EPYC).", "Together these used 61 vCPU-minutes."]}}